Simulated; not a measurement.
{"formula": "LaAuZn", "space_group": "Pnma", "property": "Mössbauer parameters", "of": {"nucleus": "197Au"}, "method": {"name": "r²SCAN", "program": "dft", "known_error": "Those of linear gold(I) were 11 to 38% too small, and those of square-planar gold(III) up to 1.9 mm/s off, most of all where the measured one is near zero."}, "notes": ["Spin–orbit coupling is left out, which can move the gradients at and beside Au. In our tests it moved some heavy elements' by next to nothing, and Bi's in Bi₂Se₃ by over half.", "The line was fitted to shifts from −1.47 to +2.45 mm/s, so one outside that range may be further off."], "caution": "The crystal's structure or ground state is in some doubt; see the notes after the results.", "structure": {"cell": {"a": 7.397, "b": 4.644, "c": 7.961}, "sites": [["La", "4c", 0.0084, 0.25, 0.2159], ["Au", "4c", 0.2831, 0.25, 0.9126], ["Zn", "4c", 0.1938, 0.25, 0.581]], "relaxed_in": "r²SCAN", "starting_structure": "a calculated one from the Open Quantum Materials Database"}, "values": {"sites": {"Au": {"isomer_shift_mm_per_s": null, "quadrupole_splitting_mm_per_s": 3.36, "Vzz_1e21_V_per_m2": 31.7, "asymmetry": 0.02, "Vzz_axis": "at 84° to its shortest bond (to Zn)"}}}, "ground_state": {"method": "r²SCAN", "program": "dft", "energy_above_hull_meV_per_atom": 0, "magnetic_order": "none"}, "notes_on_the_results": {"notes": ["The parameters are for atoms at rest. Velocities are for the γ ray of 77.3 keV. The splitting has the sign of eQVzz, for the ground level's tabulated quadrupole moment Q of +547 mb (Stone, IAEA, INDC(NDS)-0833, 2021).", "At Au the isomer shift comes out as +5.47 mm/s.", "By Löwdin's projections in the DFT code, Au's d orbitals hold 9.62 electrons, and dxy + dx²−y² − (dxz + dyz)/2 − dz² is 0.00, with z along the axis of Vzz. These counts move charge from anions to cations, so they compare only between sites with like neighbours, and to about 0.03 electron. A positive imbalance makes Vzz more positive, but uneven p orbitals, which aren't counted, often outweigh it.", "The isomer shift is against a source in Pt, from the density at the nucleus by a straight line that is fitted to the measured shifts of 12 sites. It misses those by nearly a fifth of their range, so the shift isn't given as a value.", "The remaining notes are on the crystal's structure and ground state.", "Learned potentials relaxed some other structures of this formula and put them higher, and DFT didn't calculate them, so one may still be lower."]}, "run_times": {"this_property": ["r²SCAN single point with electric field gradients (12 atoms, 672 k-points): 3.5 min on 4 vCPUs (Intel Xeon).", "r²SCAN single point with electric field gradients on a coarser k-mesh as a check (12 atoms, 320 k-points): 83 s on 4 vCPUs (Intel Xeon).", "r²SCAN single point (12 atoms, 320 k-points): 16 s on 16 vCPUs (AMD EPYC).", "Together these used 24 vCPU-minutes."]}}